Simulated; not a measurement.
{"formula": "Pd25Ge9", "space_group": "P-3", "property": "plasma frequency and Fermi velocity", "method": {"name": "r²SCAN", "program": "The DFT code and BoltzTraP2 26.3.1", "known_error": "In our tests on 28 metals, its plasma frequencies missed the measured ones by 13% in the median and were mostly too high, most of all in the magnets Fe and FeSn, at 1.7 and 2.6 times the measured."}, "notes": ["BoltzTraP2 interpolated the bands from 5348 irreducible k-points. The sums over the Fermi surface are at 300 K, without spin–orbit coupling. The plasma frequency is Drude's, unscreened. All electrons are taken to have one mean free path λ, which isn't calculated. Correlations that make electrons heavier are left out."], "structure": {"cell": {"a": 7.418, "c": 10.612}, "sites": [["Pd", "1a", 0, 0, 0], ["Pd", "2c", 0, 0, 0.2511], ["Pd", "2d", "1/3", "2/3", 0.1061], ["Pd", "2d", "1/3", "2/3", 0.7445], ["Pd", "6g", 0.072, 0.3434, 0.5812], ["Pd", "6g", 0.0704, 0.6924, 0.9307], ["Pd", "6g", 0.0932, 0.4195, 0.3147], ["Ge", "1b", 0, 0, 0.5], ["Ge", "2d", "1/3", "2/3", 0.4812], ["Ge", "6g", 0.0081, 0.665, 0.1777]], "relaxed_in": "r²SCAN", "starting_structure": "a calculated one from the Materials Project"}, "values": {"plasma_frequency_eV": 3.0, "rms_fermi_velocity_1e5_m_per_s": 3.71, "resistivity_times_mean_free_path_1e-16_ohm_m2": 21.3, "lowest_plasma_frequency_eV": 2.49, "highest_plasma_frequency_eV": 3.23, "resistivity_times_mean_free_path_along_best_axis_1e-16_ohm_m2": 18.8, "resistivity_times_mean_free_path_along_worst_axis_1e-16_ohm_m2": 29.3}, "ground_state": {"method": "r²SCAN", "program": "dft", "energy_above_hull_meV_per_atom": 15, "magnetic_order": "none"}, "notes_on_the_results": {"notes": ["The plasma frequency is 3.23 eV in the ab plane and 2.49 along c, with a root mean square of 3.00.", "The resistivity times λ is 18.8 × 10⁻¹⁶ Ω m² in the ab plane and 29.3 along c, with a harmonic mean of 21.3."]}, "run_times": {"this_property": ["r²SCAN single point with band energies, 30 runs (34 atoms, 81 k-points): from 32 s (bands at 38 k-points) to 2.9 min (bands at 357 k-points) on 16 vCPUs (AMD EPYC), summing to 64 min.", "BoltzTraP2, band interpolation and Boltzmann transport, 5 runs (34 atoms, 11 bands): from 3 s (38 irreducible k-points) to 13 s (1,703 irreducible k-points) on 4 vCPUs (Intel Xeon), summing to 26 s.", "BoltzTraP2, band interpolation and Boltzmann transport (34 atoms, 11 bands, 5,348 irreducible k-points): 1.8 min on 32 vCPUs (AMD EPYC).", "Together these used 18 vCPU-hours."]}}